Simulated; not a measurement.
{"formula": "Li4AgGe", "space_group": "Cmcm", "property": "electric field gradients and quadrupole couplings", "method": {"name": "r²SCAN", "program": "dft", "known_error": "In our tests on 74 crystals, 83 quadrupole couplings of various elements lay typically 10% from the measured ones, and within 25% four times in five, though small ones can be far off."}, "notes": ["The gradients are for atoms at rest. Vzz is the tensor's principal value of largest size. A coupling is the size of eQVzz/h, for the isotope's tabulated quadrupole moment Q (Stone, IAEA, INDC(NDS)-0833, 2021). A site's number counts its element's sites in the structure's order."], "caution": "Some of these results are doubtful; see the notes after them.", "structure": {"cell": {"a": 5.301, "b": 15.18, "c": 4.455}, "sites": [["Li", "8g", 0.2316, 0.0418, 0.25], ["Li", "8g", 0.2451, 0.2079, 0.25], ["Ag", "4c", 0, 0.3816, 0.25], ["Ge", "4c", 0, 0.8697, 0.25]], "relaxed_in": "r²SCAN", "starting_structure": "a calculated one from the Alexandria database"}, "values": {"sites": {"Li1": {"Vzz_1e21_V_per_m2": -0.01}, "Li2": {"Vzz_1e21_V_per_m2": 0.06, "asymmetry": 0.59, "Vzz_axis": "at 47° to its shortest bond (to Li)", "isotope": "7Li", "quadrupole_coupling_size_MHz": 0.061, "highest_NQR_line_MHz": 0.032}, "Ag": {"Vzz_1e21_V_per_m2": -7.24, "asymmetry": 0.59}, "Ge": {"Vzz_1e21_V_per_m2": 6.57, "asymmetry": 0.26, "isotope": "73Ge", "quadrupole_coupling_size_MHz": 31.1, "highest_NQR_line_MHz": 5.16}}}, "ground_state": {"method": "r²SCAN", "program": "dft", "energy_above_hull_meV_per_atom": 31, "magnetic_order": "none"}, "notes_on_the_results": {"notes": ["At Li1, a coarser mesh of k-points changes the gradient by 89%.", "At Ag and Ge, a coarser mesh of k-points may change the gradient by up to a quarter, or by 0.04 × 10²¹ V/m² where it is small.", "At Li1 the asymmetry comes out as 0.10, with Vzz along c, and 7Li's coupling and highest NQR line as 0.0094 and 0.0047 MHz. Only Vzz is given as a value, and it shows only that the gradient is near zero, since in a metal so small a one may be mostly the k-mesh's noise."]}, "run_times": {"this_property": ["r²SCAN single point with electric field gradients (12 atoms, 1,008 k-points): 13 s on 16 vCPUs (Intel Xeon).", "r²SCAN single point with electric field gradients (12 atoms, 480 k-points): 16 s on 4 vCPUs (Intel Xeon).", "Together these used 4.5 vCPU-minutes."]}}